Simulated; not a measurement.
{"formula": "MgGa2S4", "space_group": "I-4", "property": "large polarons", "method": {"name": "r²SCAN, by Fröhlich's model and Feynman's solution of it, from the band masses, the Born charges and the vibrations at Γ", "program": "dft", "known_error": "In our tests on six simple semiconductors and halides, the electrons' coupling lay within 20% of the value that follows from measurements in five (listed by Devreese, arXiv:cond-mat/0004497) and was half of it in CuCl (whose measured phonon we took from memory), and holes, edges of d or f bands and compounds of Pb, Bi or Po weren't tested."}, "notes": ["Masses are in electron masses, at the polar phonons' energy from each band edge, and α is the Fröhlich coupling. The model leaves out short-range forces, which can trap a carrier whatever its α.", "Here k is in the reciprocal vectors of the cell that is given.", "The remaining notes are on the crystal's structure and ground state.", "The gap in r²SCAN is typically 20 to 30% too narrow, by our tests."], "values": {"electron_frohlich_coupling": 0.766, "electron_polaron_binding_meV": 33, "electron_polaron_mass_m_e": 0.35, "hole_frohlich_coupling": 1.87, "hole_polaron_binding_meV": 83, "hole_polaron_mass_m_e": 2.2, "mean_longitudinal_polar_phonon_meV": 43}, "structure": {"cell": {"a": 5.519, "c": 10.216}, "sites": [["Mg", "2a", 0, 0, 0], ["Ga", "2b", 0, 0, 0.5], ["Ga", "2c", 0, 0.5, 0.25], ["S", "8g", 0.2345, 0.239, 0.3682]], "relaxed_in": "r²SCAN", "starting_structure": "a calculated one from the Alexandria database"}, "ground_state": {"method": "r²SCAN", "program": "dft", "energy_above_hull_meV_per_atom": 6, "magnetic_order": "none"}, "notes_on_the_results": {"notes": ["ε∞ is 4.83 and ε₀ is 7.74, and 1/ε∞ − 1/ε₀, as a mean over directions, is 0.0779. The longitudinal polar modes that screen most lie between 21 and 51 meV.", "Electrons, at Γ: the conductivity mass is 0.30, and α uses ⟨√m⟩² = 0.30. Summed over the polar modes, α is 0.77, and with a mean phonon of 43 meV the length √(ħ/2mω) is 17.2 Å. The polaron is bound by 33.4 meV, and its mass is 0.35.", "Holes, at Γ: the conductivity mass is 1.4, and α uses ⟨√m⟩² = 1.8. Summed over the polar modes, α is 1.87, and with a mean phonon of 43 meV the length √(ħ/2mω) is 7.1 Å. The polaron is bound by 82.8 meV, and its mass is 2.2. With the band's anisotropy, the coupling adds to the polaron's mass, to first order, as α = 2.26 would in a round band. By direction and band, the masses run from about 0.37 to 6.5 or more, so one mass stands for them only roughly. The band is no ellipsoid, and by a rough estimate its warping could change the polaron's mass by a tenth to a fifth. Another valley at a point near k = (0.09, 0.51, 0), 0.14 eV further from the gap, is left out.", "Each band within 0.12 eV of an edge is calculated out to 0.4 Å⁻¹ from it, and interpolated smoothly between the calculated directions. The conductivity mass is from the carriers' mean squared speed in those bands, by Boltzmann's weights. Their kT is set to two fifths of the phonons' energy, so that a parabolic band's current would be carried at that energy.", "For the coupling and the range of masses, a band is taken as a parabola in each direction, which understates α and the polaron's mass where it flattens further out. Where it doesn't reach the phonons' energy, the parabola is fitted where it comes nearest to that, and is rough. In the coupling, a split-off band counts by its Boltzmann factor at 300 K, or is left out if it's over 0.04 eV away and flat in some direction. A polaron's mass is the conductivity mass times the factor that Feynman's whole solution gives for the ellipsoid that best fits its band.", "The remaining notes are on the crystal's structure and ground state.", "The crystal lies 6 meV per atom above another structure of this formula, one from the Materials Project in space group C2/c."]}, "run_times": {"this_property": ["r²SCAN DFPT Γ-point phonons, permittivity and Born charges with their ground state (7 atoms, 4×4×4 k-mesh, further k-points of its own for the field's response): 22 s on 16 vCPUs (Intel Xeon).", "r²SCAN single point with band energies, 4 runs (7 atoms, 4×4×4 k-mesh): from 4 s (bands at 20 k-points) to 5 s (bands at 16 k-points) on 4 vCPUs (AMD EPYC), summing to 18 s.", "r²SCAN single point with band energies (7 atoms, 4×4×4 k-mesh, bands at 169 k-points): 33 s on 4 vCPUs (Intel Xeon).", "Together these used 9.3 vCPU-minutes."]}}